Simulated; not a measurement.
{"material": "amorphous C₈₆H₁₄ at 2.165 g/cm³", "nominal_atomic_percent": {"C": 86.0, "H": 14.0}, "how_its_cells_were_made": "Learned potentials (NEPs) cooled 6 melts of about 114 atoms (starting temperature 4000 K) at 35 to 560 K/ps, at the stated density. Of several coolings of each, the amorphous one of lowest energy was annealed by the learned potential PET-MAD. The amorphous ones were 4 from NEP89. VASP, in r²SCAN+rVV10 without spin, then relaxed each glass's atoms at 0 K. Springs hindered gas molecules from forming while it was hot. The density is an input. So fast a quench leaves far more dangling bonds than a real film has, and the composition may really crystallise or unmix.", "cells": 4, "density": {"method": "It's an input.", "g_per_cm3": 2.17}, "pressure": {"method": "The static pressure at that density, in r²SCAN+rVV10 by our DFT code.", "known_error": "It was within 1.5 GPa of VASP's in 19 films. It depends on the quench, and isn't a prediction of a deposited film's stress.", "gpa": 2.9}, "thermal_conductivity": {"method": "Calculated by the harmonic theory of Allen and Feldman, in r²SCAN+rVV10 without spin, by our plane-wave PAW DFT code. That relaxed each cell's atoms again at its volume, to 0.003 eV/Å, and found its force constants by perturbation theory, at 500 eV and the k-point (¼, ¼, ¼). They were interpolated to 4×4×4 wavevectors. The long-ranged forces of the Born charges are left out in every cell, where the filled and empty levels at that k-point, which may be a defect's, lie within 0.5 eV, and the levels there are smeared by 0.05 eV. A mode's diffusivity sums its couplings to the others by the heat flux, and we gave that sum's delta function a Gaussian's standard deviation of 2.6 meV, which is four spacings of the lower half of the modes. The modes have Bose–Einstein statistics, and the structure is frozen at every temperature. Anharmonicity, the long free paths of sound waves, any electrons' heat and a film's interfaces are left out.", "known_error": "It failed its check, and can read far too low. For 17 films of silicon nitride, silicon and carbon at room temperature, it gave a median 0.7 of the measured value, and 0.4 to 1.0 for eight in ten. It told them apart no better than one constant does. Hydrogenated silicon came out at a third of the measured value, and a bulk diamond-like carbon at under a tenth. Three carbon films read 0.8 to 1.5 at room temperature, and 0.4 to 0.9 at 100 K.", "numerical_tests": "In tests on ten networks' cells, more k-points moved the value at 300 K by 1% or less, and the Born charges' forces by up to 3%. Twice the atoms raised silicon's by 11%. VASP's force constants, with our own sum, agreed within about 1% in one cell.", "cautions": ["Some of these results are doubtful; see the notes after them."], "at_300_k_w_per_m_k": 1.57, "its_standard_error_over_the_cells": 0.06, "by_cell_at_300_k_w_per_m_k": {"1": 1.4, "2": 1.63, "3": 1.65, "4": 1.6}, "thermal_diffusivity_at_300_k_mm2_per_s": 0.899, "by_temperature_w_per_m_k": {"100 K": 0.419, "150 K": 0.732, "200 K": 1.04, "250 K": 1.32, "300 K": 1.57, "400 K": 1.94, "500 K": 2.2, "600 K": 2.38}, "notes_on_the_results": {"cautions": ["In every cell, halving or doubling the Gaussian changes the value at 100 K by 15 to 21%."]}}, "minimum_thermal_conductivity": {"method": "Cahill and Pohl's formula, for comparison, with the speeds of sound from Voigt's averages of VASP's r²SCAN+rVV10 elastic constants. For those a learned potential proposed how the ions follow a strain.", "known_error": "For 17 films, the value at 300 K was a median 0.75 of the measured one, and 0.55 to 1.5 for eight in ten. It told them apart no better than one constant does.", "longitudinal_and_transverse_speeds_km_per_s": [11.4, 6.56], "at_300_k_w_per_m_k": 1.8, "at_high_temperature_w_per_m_k": 3.4}, "thermodynamics": {"method": "Our harmonic sums over the same r²SCAN+rVV10 modes of our DFT code, at constant volume.", "known_error": "They weren't checked against measurements. They leave out anharmonicity, expansion, the glass transition and the configurational entropy.", "heat_capacity_j_per_g_k": {"100 K": 0.144, "150 K": 0.294, "200 K": 0.463, "250 K": 0.636, "300 K": 0.806, "400 K": 1.11, "500 K": 1.36, "600 K": 1.55}, "vibrational_entropy_at_300_k_j_per_k_and_mole_of_atoms": 5.37, "zero_point_energy_mev_per_atom": 186.0}, "vibrations": {"method": "Our sums over the same harmonic r²SCAN+rVV10 modes and Allen–Feldman diffusivities of our DFT code, with the cells pooled. A participation ratio is 1 where all atoms share a mode's energy equally.", "known_error": "They weren't checked against measurements. In four cells of various glasses, VASP's wavenumbers agreed within about 5 cm⁻¹ (root mean square). So small a cell describes the lowest band poorly, and overstates a localised mode's participation ratio.", "columns": ["per cent of the modes", "their mean diffusivity in mm²/s", "per cent of the conductivity at 300 K", "their mean participation ratio at Γ"], "by_wavenumber_per_cm": {"0 to 200": [3.9, 1.623, 20.0, 0.38], "200 to 400": [10.1, 1.049, 29.2, 0.43], "400 to 600": [13.4, 0.867, 24.3, 0.47], "600 to 800": [16.3, 0.733, 16.8, 0.46], "800 to 1000": [11.7, 0.638, 6.5, 0.35], "1000 to 1200": [10.8, 0.444, 2.4, 0.31], "1200 to 1400": [14.8, 0.204, 0.8, 0.26], "1400 to 1600": [12.0, 0.111, 0.2, 0.19], "1600 to 1800": [2.2, 0.036, 0.0, 0.07], "1800 to 2000": [0.1, 0.0, 0.0, 0.02], "2800 to 3000": [0.7, 0.003, 0.0, 0.01], "3000 to 3200": [2.4, 0.001, 0.0, 0.01], "3200 to 3400": [1.5, 0.001, 0.0, 0.01]}}, "notes_on_the_results": {"remarks": ["2 of the 6 melts ended with crystallites or stacked layers, and are left out."]}, "run_times": ["r²SCAN+rVV10 relaxation, perturbation theory and Allen–Feldman sums in our DFT code, 4 runs (113 to 114 atoms): 397 to 420 s each on 16 vCPUs (AMD EPYC)."]}